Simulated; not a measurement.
{"formula": "Al4CO4", "space_group": "Cmc2_1", "property": "surface energy and band edges", "of": {"face": "(1 1 0)", "termination": "Al, with Al at 0.21 Å and CO2 at 0.61 Å beneath it as cut"}, "method": {"name": "r²SCAN on a slab, with HSE06 for the band edges that are marked so", "program": "dft", "known_error": "In our tests on ten faces, ionisation energies were on average 0.4 eV off in HSE06 and 0.8 in r²SCAN, and up to 1.1 and 1.7 too low (MgO), and seven faces' affinities 0.3 and 0.4 eV off on average, and up to 0.9 and 1.2; the surface energy is untested."}, "notes": ["The band edges are the crystal's own, and leave out the face's states in the gap.", "The cut breaks 4.3 Al–C (1.90 Å) and 4.3 Al–O (1.80 Å) bonds per nm², for the two new faces together.", "The slab is bare and stoichiometric. A learned potential (PET-OMat) chose its cut and starting positions, from which r²SCAN relaxed it, with its middle held. A reconstruction may have been missed.", "The remaining notes are on the crystal's structure and ground state.", "The gap in r²SCAN is typically 20 to 30% too narrow, by our tests."], "structure": {"cell": {"a": 5.737, "b": 8.538, "c": 9.095}, "sites": [["Al", "4a", 0, 0.0619, 0], ["Al", "4a", 0, 0.3986, 0.0804], ["Al", "8b", 0.2288, 0.3359, 0.7904], ["C", "4a", 0, 0.1952, 0.1747], ["O", "4a", 0, 0.1952, 0.8448], ["O", "4a", 0, 0.4419, 0.7008], ["O", "8b", 0.2449, 0.0652, 0.4661]], "relaxed_in": "r²SCAN", "starting_structure": "a measured one from the Crystallography Open Database", "slab": {"atoms": 90, "thickness_A": 23.8, "surface_cell": {"a": 5.14, "b": 9.09, "gamma": 90.0}}}, "values": {"surface_energy_J_per_m2": 2.63, "ionisation_energy_eV": 5.63, "electron_affinity_eV": 1.29, "ionisation_energy_hse06_eV": 6.09, "electron_affinity_hse06_eV": 0.9, "gap_at_face_eV": 0.38, "filled_surface_states_above_valence_top_eV": 1.54, "empty_surface_states_below_conduction_bottom_eV": 2.42, "tensile_surface_stress_averaged_over_directions_N_per_m": -1.1, "outer_atoms_move_out_from_slab_middle_A": {"Al": -0.38}}, "ground_state": {"method": "r²SCAN", "program": "dft", "energy_above_hull_meV_per_atom": 0, "magnetic_order": "none"}, "run_times": {"this_property": ["The learned potential PET-OMat, screening and relaxations of candidate slabs, 4 runs (at most 128 atoms): from 1.7 min (1 face) to 5.7 min (14 faces) on 16 vCPUs, summing to 14 min.", "r²SCAN relaxation in a fixed cell, 4 runs (cell with vacuum): from 2.4 min (54 atoms, 6 k-points, 4 steps) to 11 min (90 atoms, 15 k-points, 5 steps) on 16 vCPUs (Intel Xeon), summing to 25 min.", "r²SCAN single point, 13 runs: from 28 s (54 atoms, 24 k-points, cell with vacuum) to 19 min (90 atoms, 60 k-points, cell with vacuum) on 16 vCPUs, summing to 45 min.", "r²SCAN single point, 5 runs: from 8 s (18 atoms, 48 k-points) to 61 s (54 atoms, 6 k-points, cell with vacuum) on 4 vCPUs (Intel Xeon), summing to 2.2 min.", "r²SCAN single point with band energies, 2 runs (90 atoms, bands at 18 k-points, cell with vacuum): 5.0 min (24 k-points) and 6.1 min (12 k-points) on 16 vCPUs (Intel Xeon).", "r²SCAN single point with band energies (18 atoms, 32 k-points, bands at 1 k-point): 9 s on 4 vCPUs (Intel Xeon).", "HSE06 single point with band energies (18 atoms, 32 k-points, bands at 2 k-points): 31 s on 16 vCPUs (Intel Xeon).", "HSE06 single point, 2 runs (54 atoms, cell with vacuum): 6.2 min (6 k-points) and 22 min (8 k-points) on 16 vCPUs.", "Together these used 33 vCPU-hours.", "These runs were for 5 cuts of its faces together."]}}